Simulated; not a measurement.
{"reaction": "InHI2 → InHI + I", "what": "Loss of I from hydridodiiodoindium as a radical, in the gas", "about": "Each species is calculated as one uncharged molecule in vacuum, in its lowest form found, whatever its form in a real solid, liquid or vapour. Molecules are chosen to fill series, and some have never been made.", "series": ["Loss of I from MHI2 as a radical, in the gas", "Loss of X from InHX2 as a radical, in the gas", "Loss of I from InIₙH₃₋ₙ as a radical, in the gas"], "method": {"program": "The DFT code, in Gaussian basis sets, with all electrons and scalar relativity (X2C).", "structures": "Shapes, conformers and spins were searched with the learned potential OrbMol-v2. The lowest few of each spin were then relaxed in PBE0-D3(BJ), which also gave the harmonic vibrations. That used x2c-TZVPPall on C and H, and the energies' basis on other atoms.", "energies": "Single points on those structures, each with a search for lower electronic states, in x2c-TZVPPall (quadruple zeta from K on) with added diffuse functions, and with no counterpoise correction. Open shells are unrestricted, and so is a singlet where that lowers it. Each species has the spin that is lowest in ωB97M-V, which is the main method. ωB97M(2) is a double hybrid.", "CCSD(T)": "On restricted Hartree–Fock orbitals, in x2c-TZVPPall, plus MP2's change on going to x2c-QZVPPall with added diffuse functions. Hf to Hg instead have cc-pwCVTZ-PP and cc-pwCVQZ-PP, with core potentials. The valence is correlated, with any shells just under it, and the rest is frozen. It isn't extrapolated to a complete basis.", "thermal_terms": "An ideal gas at 1 bar, of rigid rotors with PBE0-D3(BJ)'s unscaled harmonic vibrations. The entropy of modes under about 100 cm⁻¹ is damped by Grimme's formula. Only one conformer counts, so entropies and free energies of floppy molecules are rough. All the methods share these terms, and the spin–orbit shift.", "charges_and_bond_orders": "Intrinsic charges and spin populations come from the DFT code's own form of intrinsic atomic orbitals, and bond orders are Wiberg–Mayer indices in similar orbitals.", "spin_orbit_coupling": "Its shift is that of self-consistent two-component PBE0, in a triple-zeta basis with spin–orbit core potentials on heavy atoms. A light degenerate radical has its first-order lowering instead, and a free F, Cl or Br atom has its hydride's shift plus that lowering (an atom's from the DFT code's built-in PBE atom)."}, "check_against_measurements": "This reaction counts as unchecked, as the check had too few cases like it. On 36 measured main-group bond enthalpies (nearly all to H, halogens or alkyls, and none of them to Ga or In), ωB97M-V is off by a mean of 10 kJ/mol (3.1%), and passes the marks that were set beforehand.", "check_of_the_search": "Of 139 random reactions that were searched again, with 2.5 times the effort and other random starts, 0 of 263 species and 2 of 32 saddles came out over 4 kJ/mol lower. The largest fall in a barrier was 41 kJ/mol (13%). The reaction enthalpies moved by a mean of 0.1 kJ/mol (0.04%). That leaves out 1 whose repeat hadn't ended.", "products_less_reactants": {"enthalpy_at_298_K_kJ_per_mol": {"ωB97M-V": 264.2, "PBE0-D3(BJ)": 268.9, "r²SCAN-D4": 263.4, "ωB97M(2)": 276.8, "CCSD(T)": 272.4}, "agreement": "The 5 values agree on its sign. They span 13 kJ/mol, or 5% of ωB97M-V's.", "its_parts_kJ_per_mol": {"ωB97M-V electronic energy": 299.3, "spin–orbit shift": -31.0, "PBE0-D3(BJ) zero-point energy": -5.9, "heating to 298 K": 1.9}, "PBE0-D3(BJ)_entropy_at_298_K_J_per_mol_K": 133, "ωB97M-V_Gibbs_energy_at_1_bar_kJ_per_mol": {"298 K": 224, "500 K": 197, "700 K": 169}, "D3(BJ)_dispersion's_part_of_PBE0's_value_kJ_per_mol": 6.1}, "the_broken_bond_in_PBE0-D3(BJ)": {"ligand": "I", "distances_Å": {"In–I": 2.649}, "bond_order": 1.07, "relaxed_force_constant_N_per_m": 150, "ligand's_intrinsic_charge_e": -0.2, "ligand's_Bader_charge_e": -0.43, "electronic_energy_to_part_the_unrelaxed_fragments_kJ_per_mol": 306, "their_relaxation_afterwards_kJ_per_mol": {"the rest": -4, "the ligand": 0}}, "ceilings_on_the_rate": {"method": "A rough ceiling, as no path was searched: the equilibrium constant, times the rate at which the two products would rejoin if every collision of hard spheres 5 Å across did so, and at most kT/h. A barrier to rejoining, a change of spin or the need to line up makes the real rate lower, perhaps by powers of ten. It's the forward rate alone, in the high-pressure limit, so a small molecule at a reactor's pressure can be far slower, and a surface far faster. The rates aren't checked against measurements, and an error of 10 kJ/mol changes one 8-fold at 300 °C. The methods share their entropies, whose error can be tenfold too, and isn't in the spread.", "200 °C": {"log10_of_the_rate_per_s": {"ωB97M-V": -12.5, "PBE0-D3(BJ)": -13.0, "r²SCAN-D4": -12.4, "ωB97M(2)": -13.9, "CCSD(T)": -13.4}, "spread_across_methods_in_powers_of_ten": 1.5, "in_ωB97M-V": {"set_by": "the products' parting", "ΔH_kJ_per_mol": 264, "log10_of_the_prefactor_of_exp(−ΔH/RT)_per_s": 16.6}}, "300 °C": {"log10_of_the_rate_per_s": {"ωB97M-V": -7.4, "PBE0-D3(BJ)": -7.8, "r²SCAN-D4": -7.3, "ωB97M(2)": -8.6, "CCSD(T)": -8.2}, "spread_across_methods_in_powers_of_ten": 1.2, "in_ωB97M-V": {"set_by": "the products' parting", "ΔH_kJ_per_mol": 264, "log10_of_the_prefactor_of_exp(−ΔH/RT)_per_s": 16.6}}, "400 °C": {"log10_of_the_rate_per_s": {"ωB97M-V": -3.8, "PBE0-D3(BJ)": -4.2, "r²SCAN-D4": -3.8, "ωB97M(2)": -4.8, "CCSD(T)": -4.5}, "spread_across_methods_in_powers_of_ten": 1.0, "in_ωB97M-V": {"set_by": "the products' parting", "ΔH_kJ_per_mol": 263, "log10_of_the_prefactor_of_exp(−ΔH/RT)_per_s": 16.6}}}, "species": [{"species": "InHI2", "name": "hydridodiiodoindium", "formula": "HI2In", "spin": "singlet", "starts_relaxed": {"by the learned potential": 16, "by DFT, until clearly higher": 3}, "in_PBE0-D3(BJ)": {"bonds_to_the_centre": [{"ligand": "H", "count": 1, "distances_Å": {"In–H": 1.706}, "bond_order": 0.88, "relaxed_force_constant_N_per_m": 202, "ligand's_intrinsic_charge_e": -0.15}, {"ligand": "I", "count": 2, "distances_Å": {"In–I": 2.649}, "bond_order": 1.07, "relaxed_force_constant_N_per_m": 150, "ligand's_intrinsic_charge_e": -0.2}], "angles_degrees": {"H–In–I": [123], "I–In–I": [115]}, "centre's_charge_e": {"intrinsic": 0.55, "Bader": 1.14}, "dipole_moment_D": 1.57, "highest_filled_level_eV": -7.65, "orbital_gap_eV": 5.49, "zero_point_energy_kJ_per_mol": 18.8, "entropy_at_298_K_J_per_mol_K": 347, "strongest_harmonic_infrared_bands_[cm⁻¹,km/mol]": [[189, 6], [219, 51], [350, 25], [465, 144], [1860, 136]], "atoms_Å": "In 0.000 0.000 0.000; H -1.140 -0.723 -1.044; I 2.569 -0.646 -0.012; I -0.660 1.862 1.765"}}, {"species": "InHI", "name": "hydridoiodoindium", "formula": "HIIn", "spin": "doublet", "⟨S²⟩_in_ωB97M-V": 0.757, "starts_relaxed": {"by the learned potential": 8, "by DFT, until clearly higher": 3}, "in_PBE0-D3(BJ)": {"bonds_to_the_centre": [{"ligand": "H", "count": 1, "distances_Å": {"In–H": 1.771}, "bond_order": 0.88, "relaxed_force_constant_N_per_m": 144, "ligand's_intrinsic_charge_e": -0.15}, {"ligand": "I", "count": 1, "distances_Å": {"In–I": 2.708}, "bond_order": 1.12, "relaxed_force_constant_N_per_m": 123, "ligand's_intrinsic_charge_e": -0.23}], "angles_degrees": {"H–In–I": [117]}, "centre's_charge_e": {"intrinsic": 0.38, "Bader": 0.78}, "centre's_intrinsic_spin_population": 0.66, "dipole_moment_D": 2.39, "highest_filled_level_eV": -6.08, "orbital_gap_eV": 2.66, "zero_point_energy_kJ_per_mol": 12.8, "entropy_at_298_K_J_per_mol_K": 300, "strongest_harmonic_infrared_bands_[cm⁻¹,km/mol]": [[186, 20], [396, 34], [1566, 182]], "atoms_Å": "In 0.000 0.000 0.000; H -1.655 -0.456 0.438; I 1.349 -1.682 -1.639"}}, {"species": "I", "name": "iodine atom", "formula": "I", "smiles": "[I]", "spin": "doublet", "⟨S²⟩_in_ωB97M-V": 0.753}], "run_times": ["search over shapes, conformers and spins, with the learned potential OrbMol-v2, 2 runs (3 to 4 atoms): 12 to 15 s each on 4 vCPUs (AMD EPYC).", "PBE0-D3(BJ) relaxations and vibrations, in the DFT code, 3 runs (1 to 4 atoms): 6 to 300 s each on 4 vCPUs (AMD EPYC).", "single points in four functionals, with PBE0's charges and bond orders, in the DFT code, 3 runs (1 to 4 atoms): 7 to 106 s each on 4 vCPUs (AMD EPYC).", "PBE0 single points without and with spin–orbit coupling, in the DFT code, 3 runs (1 to 4 atoms): 4 to 18 s each on 4 vCPUs (AMD EPYC).", "CCSD(T) in a triple-zeta basis, and MP2 in a quadruple-zeta one, in the DFT code, 2 runs (3 to 4 atoms): 22 to 27 s each on 8 vCPUs (AMD EPYC).", "CCSD(T) in a triple-zeta basis, and MP2 in a quadruple-zeta one, in the DFT code (1 atoms): 5 s on 4 vCPUs (AMD EPYC).", "PBE0-D3(BJ) single points of the two unrelaxed fragments, in the DFT code (3 atoms): 7 s on 4 vCPUs (AMD EPYC)."]}